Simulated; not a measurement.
{"formula": "WCoP2", "space_group": "P6_3/mmc", "property": "shifts of the vibrations at Γ with pressure", "method": {"name": "harmonic modes at Γ, from force constants by perturbation theory in r²SCAN, in cells with 2% less and more volume, with the shape and atoms relaxed", "program": "The DFT code, with our own scripts for the modes and their slopes", "known_error": "In our only test on a metal, Sb, the slope was nearly twice the measured one, while in 14 insulators without moments, half of 62 measured slopes, all under 10 cm⁻¹ per GPa, were met within 0.4."}, "notes": ["A Grüneisen parameter is −d ln ν/d ln V, and a slope is that times the frequency over the bulk modulus, both at zero pressure and 0 K.", "In our tests, two codes' Grüneisen parameters differed by up to 0.15 for lines above 170 cm⁻¹, and mostly by up to 0.4 for those from 90 to 150, and none under 90 was compared. For a line near 90 cm⁻¹ that pressure softens fast, they were −5.9 and −4.4.", "In our tests on 20 non-magnetic metals in r²SCAN, 1.5 times the k-points along each axis changed the highest line's Grüneisen parameter by 3% or less in 18, and by 10 and 14% in the other two.", "The k-points can move a metal's low modes far: in our tests a denser mesh raised one by half in one metal, and made a large imaginary one real in another.", "The values leave out spin–orbit coupling."], "caution": "Some of these results are doubtful; see the notes after them.", "structure": {"cell": {"a": 3.29, "c": 11.154}, "sites": [["W", "2b", 0, 0, 0.25], ["Co", "2a", 0, 0, 0], ["P", "4f", "1/3", "2/3", 0.1086]], "relaxed_in": "r²SCAN", "starting_structure": "a calculated one from the Open Quantum Materials Database"}, "values": {"highest_mode_slope_cm-1_per_GPa": 2.5, "highest_mode_gruneisen_parameter": 1.43, "least_gruneisen_parameter_of_modes_from_50_cm-1": 1.36, "modes": [{"frequency_cm-1": 104, "symmetry": "E2g", "allowed_in": "Raman", "gruneisen_parameter": 1.8, "slope_cm-1_per_GPa": 0.8, "kinetic_energy_and_motion": "W 90%"}, {"frequency_cm-1": 138, "symmetry": "E2u", "allowed_in": "neither Raman nor infrared", "gruneisen_parameter": 2.0, "slope_cm-1_per_GPa": 1.2, "kinetic_energy_and_motion": "Co 78%, P 22%"}, {"frequency_cm-1": 139, "symmetry": "B1g", "allowed_in": "neither Raman nor infrared", "gruneisen_parameter": 1.8, "slope_cm-1_per_GPa": 1.1, "kinetic_energy_and_motion": "W 85%, P 15%"}, {"frequency_cm-1": 176, "symmetry": "E1u", "allowed_in": "infrared", "gruneisen_parameter": 2.42, "slope_cm-1_per_GPa": 1.9, "kinetic_energy_and_motion": "Co 69%, W 29%"}, {"frequency_cm-1": 241, "symmetry": "B2u", "allowed_in": "neither Raman nor infrared", "gruneisen_parameter": 1.72, "slope_cm-1_per_GPa": 1.8, "kinetic_energy_and_motion": "Co 87%"}, {"frequency_cm-1": 253, "symmetry": "A2u", "allowed_in": "infrared", "gruneisen_parameter": 2.39, "slope_cm-1_per_GPa": 2.6, "kinetic_energy_and_motion": "Co 78%, W 22%"}, {"frequency_cm-1": 320, "symmetry": "B1g", "allowed_in": "neither Raman nor infrared", "gruneisen_parameter": 1.78, "slope_cm-1_per_GPa": 2.5, "kinetic_energy_and_motion": "P 85%, W 15%"}, {"frequency_cm-1": 330, "symmetry": "E1g", "allowed_in": "Raman", "gruneisen_parameter": 1.69, "slope_cm-1_per_GPa": 2.4, "kinetic_energy_and_motion": "P 100%; stretches Co–P"}, {"frequency_cm-1": 332, "symmetry": "A2u", "allowed_in": "infrared", "gruneisen_parameter": 2.02, "slope_cm-1_per_GPa": 2.9, "kinetic_energy_and_motion": "P 79%, W 18%"}, {"frequency_cm-1": 341, "symmetry": "E2u", "allowed_in": "neither Raman nor infrared", "gruneisen_parameter": 2.12, "slope_cm-1_per_GPa": 3.2, "kinetic_energy_and_motion": "P 78%, Co 22%; stretches Co–P"}, {"frequency_cm-1": 357, "symmetry": "B2u", "allowed_in": "neither Raman nor infrared", "gruneisen_parameter": 2.31, "slope_cm-1_per_GPa": 3.6, "kinetic_energy_and_motion": "P 87%; stretches Co–P"}, {"frequency_cm-1": 372, "symmetry": "E1u", "allowed_in": "infrared", "gruneisen_parameter": 1.71, "slope_cm-1_per_GPa": 2.8, "kinetic_energy_and_motion": "P 78%; stretches Co–P"}, {"frequency_cm-1": 383, "symmetry": "E2g", "allowed_in": "Raman", "gruneisen_parameter": 1.36, "slope_cm-1_per_GPa": 2.3, "kinetic_energy_and_motion": "P 90%"}, {"frequency_cm-1": 406, "symmetry": "A1g", "allowed_in": "Raman", "gruneisen_parameter": 1.43, "slope_cm-1_per_GPa": 2.5, "kinetic_energy_and_motion": "P 100%"}], "bulk_modulus_GPa": 228, "percent_change_of_axes_for_1_percent_of_volume": {"a": 0.36, "c": 0.28}}, "ground_state": {"method": "r²SCAN", "program": "dft", "energy_above_hull_meV_per_atom": 0, "magnetic_order": "none"}, "notes_on_the_results": {"notes": ["If it's really a metal, free electrons largely hide the infrared lines.", "A separate calculation of its harmonic spectrum, by frozen waves, found no imaginary mode at its own wavevectors."]}, "run_times": {"this_property": ["r²SCAN relaxation in a fixed cell, 5 runs (8 atoms, 1,125 k-points): from 6 s to 12 s (both of those: 3 steps) on 16 vCPUs (AMD EPYC), summing to 41 s.", "r²SCAN DFPT Γ-point phonons with their ground state, 3 runs (8 atoms, 1,125 k-points): 3.2 to 4.2 min each on 16 vCPUs (AMD EPYC), summing to 11 min.", "Together these used 3.1 vCPU-hours."]}}